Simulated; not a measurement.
{"material": "amorphous SiO₂", "defect": "interstitial O", "method": "These results are calculated by density functional theory, in the hybrid HSE06 unless a key names another functional. The film is modelled by 6 periodic cells, with no surface, which were chosen from 12 for a low energy, a wide gap and few dangling bonds. First the learned potential PET-MAD-S 1.6 quenched them from the melt at about 80 K/ps, with springs to keep hot anions from pairing. r²SCAN then aged each by keeping whichever of over 100 local disturbances lowered it, and r²SCAN+rVV10 relaxed it to zero stress. Plain r²SCAN then relaxed its atoms once more. Each site is a random hollow of a cell. The film only relaxes about the defect, and isn't melted or annealed with it. The search can move the defect by a bond or more, and to another place at each charge. Our plane-wave PAW DFT code relaxed each charge at fixed volume and spin, first in r²SCAN (500 eV) from distorted starts and from the neighbouring charges' structures, and then in HSE06 (450 eV) from the best of those, at the k-point (¼, ¼, ¼), with Γ too for the band edges. Spin–orbit coupling and zero-point motion are left out. Charged cells have Kumagai and Oba's correction, and vertical levels that of Gake et al., both in our own code, with the film's dielectric constants from perturbation theory in r²SCAN, at Γ in one to three of its cells.", "known_error": "In our tests, mostly on vacancies, H and main-group guests in oxides and nitrides, a site's thermodynamic level in HSE06 moved by 0.05 eV in VASP at the same structures (root mean square), by 0.2 in a cell four times as large, and by 0.2 with 60% more starts, which moved a mean of six sites by 0.1. Most hardly moved, and a few by 1 eV or more. Those starts moved HSE06's vertical levels by 0.4 eV, and formation energies in both HSE06 and r²SCAN by 0.2, apart from two sites in Si₃N₄. Where we compared them, HSE06's gaps of such cells lay from about 1.5 eV under measured ones (SiO₂ and AlN) to about 1 over (Nb₂O₅), so whether a level near an edge is in a real film's gap isn't settled.", "check_against_measurements": "In HSE06, eleven vertical levels in amorphous oxides were 0.9 eV from measured absorption, photoemission and detrapping energies (root mean square), which misses our bar of 0.6, though an absorption also has the attraction that these leave out. The error in a change was 1.2 eV, against 2.1 for predicting none. HSE06's thermodynamic levels in two silicate glasses failed against redox potentials in melts: under 80% of pairs were in order, and changes were worse than predicting none. A melt compensates each charge and these cells don't, and the errors follow the defect's charge, by about 1 eV for each unit.", "warnings": ["Some of these results are doubtful; see the notes after them."], "definitions": "A level is the Fermi level at which two relaxed charges are equal in energy, whatever barrier lies between them. A vertical level keeps the atoms of its first charge, and has no attraction between electron and hole. Each method's edges are its own highest filled and lowest empty levels of the same cell with nothing added. They can be tail states, and they and the film's own traps can lie on the miscoordinated atoms that a fast quench leaves. U is the level at which a charge gains an electron less that at which it loses one. It is given only at sites where every carrier is on or beside the defect, so its mean needn't be the difference of the mean levels. A carrier counts as spread if under about half of it lies in a sphere of 15 atoms' volume. So small a cell can't hold a shallow, hydrogen-like state. A state with no unpaired electron is spin-restricted. Each method has its own state of each charge, which is the lowest that it found, except that one with a spread carrier has to be 0.7 eV lower to count, and one with a carrier trapped elsewhere 0.5 eV. Charges that weren't tried can be lower, as the film itself can trap further carriers. A bond is any contact within 0.45 Å of the covalent radii's sum that no third atom bridges at over 80°. Formation energies have the Fermi level at the method's own valence edge, and exchange atoms with O₂ molecules. They leave out what the glass itself gained, where undoing the defect shows a gain. An atom's spin or share is that in its Voronoi cell.", "charges_tried": ["+1", "0", "−1", "−2"], "site": "6 of 6", "place_angstrom": [9.07, 8.18, 0.9], "the_host_cells_atoms_by_number_of_bonds_in_r2scan": {"O": {"2": 72}, "Si": {"4": 36}}, "structure_before_relaxing_made_from_the_r2scan_host": {"lattice_angstrom": [[11.895, -0.315, -0.535], [-0.315, 11.763, -0.245], [-0.535, -0.245, 11.568]], "positions_angstrom": {"O1": [7.01, 2.31, 7.44], "O2": [3.79, 7.68, 5.48], "O3": [6.27, 6.72, 5.61], "O4": [5.13, 6.77, 0.76], "O5": [3.93, 9.84, 2.13], "O6": [6.2, 2.15, 0.77], "O7": [4.77, 0.91, 2.58], "O8": [8.99, 0.63, 6.83], "O9": [10.83, 5.07, 5.82], "O10": [11.4, 1.51, 8.77], "O11": [4.18, 3.23, 3.4], "O12": [0.66, 2.2, 5.0], "O13": [10.05, 10.08, 6.47], "O14": [0.04, 6.63, 8.41], "O15": [2.13, 10.5, 0.28], "O16": [8.41, 5.44, 6.81], "O17": [2.08, 1.24, 6.97], "O18": [3.14, 10.77, 6.29], "O19": [2.69, 3.73, 0.5], "O20": [10.22, 3.77, 8.01], "O21": [8.09, 3.7, -0.16], "O22": [11.34, 9.87, 0.41], "O23": [8.19, 1.07, -0.55], "O24": [7.39, 6.51, 1.95], "O25": [7.14, 1.1, 5.07], "O26": [2.71, 5.65, 10.67], "O27": [1.07, 5.8, 0.58], "O28": [11.13, 7.71, 5.82], "O29": [10.66, 0.18, 4.89], "O30": [2.34, 1.82, 2.39], "O31": [4.39, 5.68, 4.0], "O32": [10.57, 6.44, 10.13], "O33": [2.72, 7.92, 7.86], "O34": [10.15, 0.17, 10.63], "O35": [3.76, 1.35, 0.21], "O36": [8.92, 3.07, 5.81], "O37": [5.31, 3.92, 5.64], "O38": [3.78, 5.61, 7.1], "O39": [8.96, 4.37, 2.26], "O40": [5.44, 11.28, 0.52], "O41": [9.53, -0.34, 1.28], "O42": [0.64, 4.11, 9.96], "O43": [2.88, 8.02, 0.55], "O44": [6.59, 4.36, 3.34], "O45": [10.07, 8.13, 8.19], "O46": [5.7, 10.63, 5.77], "O47": [10.46, 4.79, 0.2], "O48": [4.04, 7.93, 10.1], "O49": [5.84, 2.22, 9.77], "O50": [2.49, 10.02, 9.41], "O51": [0.55, 3.34, 7.46], "O52": [8.44, 6.0, 4.28], "O53": [2.68, 3.6, 5.96], "O54": [6.37, 9.0, 1.28], "O55": [4.45, 3.1, 7.88], "O56": [3.46, 1.0, 4.77], "O57": [0.42, 8.62, 10.13], "O58": [10.0, 2.28, 0.91], "O59": [5.52, 7.82, 3.32], "O60": [1.1, 1.72, 0.12], "O61": [11.25, 7.17, 1.14], "O62": [8.12, 10.59, 4.76], "O63": [6.15, 10.86, 3.13], "O64": [8.51, 7.96, 6.07], "O65": [1.36, 9.08, 2.39], "O66": [5.13, 0.51, 7.88], "O67": [4.7, 9.65, 8.07], "O68": [0.16, 11.23, 9.79], "O69": [-0.16, 0.5, 3.05], "O70": [0.94, 11.39, 4.85], "O71": [10.65, 9.41, 2.6], "O72": [1.41, 6.48, 6.14], "Si73": [6.69, 2.12, 11.11], "Si74": [2.58, 0.16, 5.86], "Si75": [11.22, 7.31, 8.96], "Si76": [-0.22, 8.99, 2.05], "Si77": [2.59, 9.38, 1.37], "Si78": [11.45, 6.03, 0.0], "Si79": [4.05, 4.07, 6.67], "Si80": [5.48, 10.26, 1.8], "Si81": [9.93, 8.48, 6.62], "Si82": [5.12, 0.99, 1.01], "Si83": [1.14, 10.05, 10.3], "Si84": [6.65, 11.24, 4.6], "Si85": [9.39, 3.79, 0.82], "Si86": [8.01, 1.81, 6.27], "Si87": [10.57, 10.74, 1.59], "Si88": [7.88, 6.53, 5.71], "Si89": [9.61, 0.86, 0.18], "Si90": [4.62, 10.83, 6.95], "Si91": [1.51, 4.69, 11.2], "Si92": [9.32, 11.23, 5.64], "Si93": [5.01, 7.03, 4.63], "Si94": [6.11, 7.49, 1.82], "Si95": [2.91, 6.91, 6.63], "Si96": [7.85, 5.31, 2.94], "Si97": [2.47, 2.16, 0.8], "Si98": [-0.25, 3.35, 8.85], "Si99": [0.13, 0.71, 4.62], "Si100": [1.46, 2.62, 6.36], "Si101": [9.59, 4.33, 6.61], "Si102": [5.17, 4.27, 4.07], "Si103": [5.61, 2.02, 8.21], "Si104": [-0.3, 0.79, 10.53], "Si105": [3.52, 8.88, 8.88], "Si106": [3.64, 1.73, 3.36], "Si107": [3.45, 6.96, 11.27], "Si108": [-0.07, 6.61, 6.78], "O109": [9.07, 8.18, 0.9]}}, "gap_in_hse06_ev": 7.48, "gap_in_r2scan_ev": 6.37, "levels": [{"charges": "+1/0", "above_valence_edge_in_hse06_ev": 1.04, "below_conduction_edge_in_hse06_ev": 6.44, "above_valence_edge_in_r2scan_ev": 0.19}, {"charges": "0/−1", "above_valence_edge_in_hse06_ev": 4.45, "below_conduction_edge_in_hse06_ev": 3.04, "above_valence_edge_in_r2scan_ev": 3.4}, {"charges": "−1/−2", "above_valence_edge_in_hse06_ev": 4.35, "below_conduction_edge_in_hse06_ev": 3.13, "above_valence_edge_in_r2scan_ev": 3.39}, {"charges": "0/−2", "above_valence_edge_in_hse06_ev": 4.4, "below_conduction_edge_in_hse06_ev": 3.08, "above_valence_edge_in_r2scan_ev": 3.4}], "vertical_levels": [{"from_charge": "+1", "to_charge": "0", "above_valence_edge_in_hse06_ev": 2.94, "below_conduction_edge_in_hse06_ev": 4.54}, {"from_charge": "0", "to_charge": "+1", "above_valence_edge_in_hse06_ev": -0.37, "below_conduction_edge_in_hse06_ev": 7.85, "notes_on_hse06": ["Here it lies within the valence band."]}, {"from_charge": "−1", "to_charge": "0", "above_valence_edge_in_hse06_ev": 1.23, "below_conduction_edge_in_hse06_ev": 6.25}, {"from_charge": "−1", "to_charge": "−2", "above_valence_edge_in_hse06_ev": 7.87, "below_conduction_edge_in_hse06_ev": -0.39, "notes_on_hse06": ["Here it lies within the conduction band."]}, {"from_charge": "−2", "to_charge": "−1", "above_valence_edge_in_hse06_ev": 1.85, "below_conduction_edge_in_hse06_ev": 5.64}], "u_by_charge_in_hse06_ev": {"0": 3.4, "−1": -0.09}, "states_in_hse06": [{"charge": "+1", "unpaired_electrons": 1, "carriers": "on or beside the defect", "lowest_of_the_charges_tried_at_fermi_levels": "below 1.04 eV", "formation_energy_in_hse06_ev": -0.43, "formation_energy_in_r2scan_ev": 0.37, "correction_included_in_hse06_ev": 0.49, "bonds_of_the_added_O": "O at 1.30, Si at 1.81 Å", "O_atoms_that_moved_over_1.2_angstrom_and_may_have_moved_the_defect": 1, "new_bonds_between_anions": ["O71–O109 at 1.30 Å"], "atoms_with_most_spin": [{"atom": "O71", "spin": 0.48, "from_the_added_atom_angstrom": 1.3, "bonds": "O at 1.30, Si at 1.83 Å"}, {"atom": "O109", "spin": 0.48}], "unpaired_electrons_tried_in_either_method": [1, 3], "starts": {"HSE06": 1, "r²SCAN": 24}, "largest_force_ev_per_angstrom": 0.035, "relaxed_positions_of_atoms_that_moved_over_0.15_angstrom": {"O13": [9.93, 10.07, 6.67], "O19": [2.82, 3.67, 0.41], "O22": [11.15, 9.66, 0.76], "O23": [8.23, 1.14, -0.71], "O27": [1.17, 5.69, 0.53], "O29": [10.71, 0.12, 5.09], "O41": [9.41, -0.36, 1.2], "O45": [9.96, 8.03, 8.28], "O47": [10.57, 4.65, 0.26], "O61": [11.41, 6.99, 1.17], "O69": [-0.32, 0.38, 3.17], "O71": [9.97, 9.6, 2.98], "Si76": [-0.05, 8.76, 2.1], "Si78": [11.55, 5.87, -0.02], "Si87": [10.37, 10.77, 1.63], "Si91": [1.63, 4.62, 11.12], "Si92": [9.28, 11.24, 5.79], "O109": [10.85, 8.64, 3.06]}}, {"charge": "0", "unpaired_electrons": 0, "carriers": "on or beside the defect", "lowest_of_the_charges_tried_at_fermi_levels": "above 1.04 eV and below 4.40 eV", "formation_energy_in_hse06_ev": 0.62, "formation_energy_in_r2scan_ev": 0.56, "bonds_of_the_added_O": "O at 1.46, Si at 1.67 Å", "O_atoms_that_moved_over_1.2_angstrom_and_may_have_moved_the_defect": 1, "new_bonds_between_anions": ["O71–O109 at 1.46 Å"], "unpaired_electrons_tried_in_either_method": [0, 2], "starts": {"HSE06": 2, "r²SCAN": 24}, "largest_force_ev_per_angstrom": 0.026, "relaxed_positions_of_atoms_that_moved_over_0.15_angstrom": {"O13": [9.88, 10.05, 6.72], "O19": [2.81, 3.67, 0.42], "O22": [11.2, 9.72, 0.75], "O23": [8.25, 1.16, -0.72], "O29": [10.75, 0.12, 5.2], "O41": [9.4, -0.35, 1.16], "O45": [9.94, 7.99, 8.3], "O47": [10.57, 4.71, 0.3], "O49": [5.84, 2.37, 9.75], "O61": [11.42, 7.05, 1.22], "O69": [-0.42, 0.37, 3.21], "O71": [9.74, 9.54, 2.79], "Si76": [-0.1, 8.85, 2.24], "Si78": [11.55, 5.94, 0.05], "Si81": [9.83, 8.45, 6.75], "Si87": [10.28, 10.68, 1.7], "Si92": [9.27, 11.23, 5.82], "O109": [11.01, 8.89, 3.14]}}, {"charge": "−1", "unpaired_electrons": 1, "carriers": "on or beside the defect", "formation_energy_in_hse06_ev": 5.06, "formation_energy_in_r2scan_ev": 3.96, "correction_included_in_hse06_ev": 0.37, "bonds_of_the_added_O": "Si at 1.65 Å", "O_atoms_that_moved_over_1.2_angstrom_and_may_have_moved_the_defect": 1, "atoms_with_most_spin": [{"atom": "O109", "spin": 0.87}, {"atom": "O71", "spin": 0.11, "from_the_added_atom_angstrom": 2.3, "bonds": "Si at 1.60, Si at 1.88 Å"}], "unpaired_electrons_tried_in_either_method": [1], "starts": {"HSE06": 2, "r²SCAN": 27}, "largest_force_ev_per_angstrom": 0.012, "relaxed_positions_of_atoms_that_moved_over_0.15_angstrom": {"O1": [6.91, 2.42, 7.34], "O5": [3.97, 9.99, 2.02], "O6": [6.38, 2.23, 0.7], "O7": [4.95, 1.08, 2.59], "O8": [8.86, 0.67, 7.01], "O11": [4.02, 3.28, 3.36], "O12": [0.52, 2.08, 5.01], "O13": [9.7, 10.0, 6.95], "O19": [2.87, 3.68, 0.39], "O21": [8.25, 3.77, -0.23], "O22": [11.1, 9.69, 0.72], "O23": [8.33, 1.17, -0.71], "O27": [1.21, 5.66, 0.67], "O28": [11.01, 7.8, 6.05], "O29": [10.9, 0.0, 5.53], "O30": [2.43, 1.7, 2.25], "O32": [10.71, 6.36, 10.34], "O35": [3.96, 1.32, 0.17], "O40": [5.67, 11.37, 0.58], "O45": [9.86, 7.87, 8.39], "O47": [10.61, 4.76, 0.44], "O49": [5.91, 2.38, 9.73], "O60": [1.29, 1.71, -0.04], "O61": [11.54, 7.07, 1.37], "O62": [8.19, 10.65, 4.91], "O64": [8.38, 7.88, 6.18], "O65": [1.5, 9.15, 2.41], "O69": [-0.75, 0.27, 3.43], "O71": [10.96, 9.19, 3.04], "O72": [1.3, 6.6, 6.17], "Si73": [6.83, 2.21, 11.02], "Si75": [11.17, 7.23, 9.08], "Si76": [-0.12, 8.95, 2.31], "Si78": [11.62, 5.98, 0.21], "Si81": [9.74, 8.4, 6.87], "Si82": [5.32, 1.06, 1.02], "Si87": [10.1, 10.4, 1.9], "Si92": [9.27, 11.2, 5.97], "Si97": [2.63, 2.1, 0.69], "Si99": [-0.01, 0.52, 4.81], "O109": [8.81, 9.53, 2.41]}}, {"charge": "−2", "unpaired_electrons": 0, "lowest_of_the_charges_tried_at_fermi_levels": "above 4.40 eV", "formation_energy_in_hse06_ev": 9.42, "formation_energy_in_r2scan_ev": 7.35, "correction_included_in_hse06_ev": 1.22, "bonds_of_the_added_O": "Si at 1.59, Si at 1.83 Å", "O_atoms_that_moved_over_1.2_angstrom_and_may_have_moved_the_defect": 4, "other_minima": [{"uncorrected_energy_over_this_in_hse06_ev": 0.07, "unpaired_electrons": 0}], "unpaired_electrons_tried_in_either_method": [0], "starts": {"HSE06": 2, "r²SCAN": 15}, "largest_force_ev_per_angstrom": 0.017, "relaxed_positions_of_atoms_that_moved_over_0.15_angstrom": {"O1": [6.98, 2.4, 6.89], "O4": [5.01, 6.81, 0.85], "O5": [3.72, 9.91, 2.08], "O6": [6.02, 2.11, 0.24], "O7": [4.89, 1.21, 2.44], "O8": [9.01, 0.77, 7.04], "O9": [10.79, 5.3, 5.53], "O11": [4.04, 3.37, 3.36], "O12": [0.55, 2.03, 5.32], "O13": [9.55, 10.0, 7.43], "O14": [-0.02, 6.69, 8.09], "O15": [1.73, 10.37, 0.33], "O16": [8.41, 5.29, 6.68], "O17": [2.34, 1.16, 6.96], "O18": [3.45, 10.76, 6.09], "O19": [2.85, 3.62, 0.36], "O20": [10.4, 3.86, 7.79], "O22": [10.51, 9.21, 2.45], "O23": [8.25, 0.93, -0.33], "O25": [7.68, 0.95, 4.76], "O27": [1.17, 5.55, 0.85], "O28": [10.91, 8.12, 6.08], "O29": [11.17, -0.24, 6.03], "O32": [11.04, 6.26, 10.21], "O34": [10.12, 0.28, 10.48], "O35": [3.63, 1.14, 0.15], "O36": [9.2, 3.04, 5.63], "O41": [10.01, -0.51, 1.14], "O43": [2.72, 8.03, 0.59], "O44": [6.5, 4.45, 3.24], "O45": [9.82, 7.69, 8.48], "O46": [6.1, 10.66, 5.77], "O49": [6.46, 2.19, 9.41], "O51": [0.89, 3.36, 7.61], "O52": [8.33, 6.1, 4.21], "O54": [6.22, 9.04, 1.31], "O55": [4.62, 3.15, 7.84], "O56": [3.51, 1.02, 4.63], "O57": [0.34, 8.67, 9.84], "O61": [11.3, 6.99, 1.29], "O62": [8.46, 10.45, 5.2], "O63": [5.85, 10.8, 3.31], "O64": [8.34, 7.87, 6.3], "O65": [1.22, 9.0, 2.59], "O66": [5.29, 0.55, 7.76], "O69": [-0.88, 0.26, 3.96], "O70": [1.1, 11.31, 4.89], "O71": [8.21, 10.71, 2.9], "O72": [1.45, 6.74, 6.07], "Si73": [6.83, 2.01, 10.95], "Si74": [2.79, 0.12, 5.77], "Si75": [11.3, 7.11, 8.84], "Si76": [-0.24, 8.33, 3.07], "Si77": [2.32, 9.34, 1.46], "Si78": [11.6, 5.92, 0.13], "Si80": [5.32, 10.28, 1.89], "Si81": [9.66, 8.43, 7.05], "Si82": [5.08, 0.98, 0.86], "Si84": [7.18, 11.06, 4.3], "Si86": [8.21, 1.79, 6.04], "Si87": [9.73, 10.65, 2.41], "Si89": [9.76, 0.78, 0.23], "Si90": [4.92, 10.83, 6.82], "Si92": [9.37, 11.14, 6.31], "Si99": [0.06, 0.46, 5.22], "Si100": [1.6, 2.53, 6.46], "Si101": [9.75, 4.39, 6.39], "Si102": [5.08, 4.38, 3.99], "Si103": [5.82, 2.05, 7.95], "Si108": [-0.18, 7.02, 6.22], "O109": [11.67, 7.24, 3.93]}}], "notes_on_the_results": {"warnings": ["HSE06 often shares a hole between two O in silica, as at five of our six sites of Al there, where spin resonance finds it on one."]}}